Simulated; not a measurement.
{"material": "BaAl2Ge2", "space_group": "I4/mmm (139)", "method": "Plane-wave PAW DFT in our DFT code, on a perfect, fully ordered crystal, which may really be disordered, or stable only at another pressure or temperature. The main method, r²SCAN, relaxed it at 0 K within its space group, and searched its primitive cell for a lower electronic or magnetic state. Its Fermi surface is in r²SCAN, PBEsol, LAK (the meta-GGA of Lebeda, Aschebrock and Kümmel), HSE06 and r²SCAN with spin–orbit coupling, all from that structure and any moments, with no further search. Spin–orbit coupling is left out unless it's named. The interpolated bands were cut into sheets at a row of energies, for a thermal mean at 295 K, and Chambers's formula was summed over the electrons' semiclassical orbits on them, without magnetic breakdown. Except in any section on phonons, the scattering isn't calculated. Every state is assumed to have either the same mean free path λ or the same relaxation time, whose size then cancels from the weak-field Hall coefficient. In PBEsol the sheets are the program's coarser ones, since the run with the usual ones failed. The Hall tensors for assumed scattering in PBEsol, at 295 K, and any bands' parts of them, come instead from further runs, in which our own code summed the weak-field limit of Chambers's formula over the sheets' triangles, with no orbits. Those sheets were cut at the usual accuracy, though in PBEsol without the program's optional refinement.", "definitions": "The Hall tensor R is that of E = (R B) × J, and is negative for electrons. Its mean is a third of its trace. The Hall density is 1/|eR|, from that mean, and counts the carriers only for a single round pocket. ρλ is the resistivity times an equal path, and its mean is that of the mean conductivity. The Hall mobility is the size of the mean R over the mean resistivity, so in an anisotropic metal it mixes directions. It's left out where the anisotropy is extreme, or puts it above the mobility for every choice of axes. The ballistic conductance is per area of the named plane. x lies along a, y in the plane of a and b, and z at right angles to both.", "tests": "Our tests, as shares of a Hall tensor's largest component (or of 0.5e-10 m³/C, if that is more), for assumed scattering: in the main method, finer meshes and sheets moved about 4,000 metals' tensors at 0 K by a median 0.3%, about one in 100 by over 10%, and the worst by 56%. Our own sum over the triangles stands in for the orbits where the usual sheets failed, where ρλ differs over tenfold between directions, or where the tensors at 0 and 295 K lie very far apart. In PBEsol, VASP with BoltzTraP2 repeated 131 cells of up to 8 atoms within a median 2.5% for equal paths and 5% for equal times, though a tenth were over about 20% off, and the worst 73%. The finer settings moved the mean transverse magnetoresistance at 100 T nm by a median 0.3% of itself and up to 20%, where it's over 0.001%. HSE06's k-mesh is twice as coarse as the others', and neither it nor the phonons' meshes were tested.", "lab_check": "Our Hall coefficients missed their lab check, which was fixed beforehand for equal paths. In 15 nonmagnetic compounds at room temperature, two of them silicides and none an aluminide, the main method's differed from the measured ones by a median 59%, with one sign wrong, and 5 of 14 elements' signs were wrong too. For equal times the compounds' differed by 57%, with no sign wrong. With the phonons' own scattering they differed by 39%, with no sign wrong, in the 14 that gave a value. Most of the measurements are of films or were read off figures, and three doubtful ones were left out. Other studies of three of our worst misses, which we looked for only afterwards, differ from those used by up to tenfold and lie nearer to ours, so these figures may overstate our errors up to twofold.", "series": ["Crystals in I4/mmm with 1 Ba, 2 Ge and 2 X in the primitive cell: Hall coefficients"], "with_the_phonons'_scattering": "Its phonons weren't calculated, so its stability is unchecked too.", "Hall_coefficient_at_295_K_for_assumed_scattering_1e-10_m3_C": {"r²SCAN": {"equal_mean_free_paths": {"field along a": 21.1, "field along c": -5.31, "mean": 12.3}, "equal_relaxation_times": {"field along a": 4.94, "field along c": -2.07, "mean": 2.6}}, "PBEsol": {"equal_mean_free_paths": {"field along a": 8.18, "field along c": 5.66, "mean": 7.34}, "equal_relaxation_times": {"field along a": -2.86, "field along c": 2.58, "mean": -1.04}}, "LAK": {"equal_mean_free_paths": {"field along a": 21.9, "field along c": -2.55, "mean": 13.7}, "equal_relaxation_times": {"field along a": 5.84, "field along c": 3.04, "mean": 4.9}}, "HSE06": {"equal_mean_free_paths": {"field along a": 28.3, "field along c": -3.22, "mean": 17.8}, "equal_relaxation_times": {"field along a": 11.3, "field along c": -2.01, "mean": 6.87}}, "r²SCAN with spin–orbit coupling": {"equal_mean_free_paths": {"field along a": 22.5, "field along c": -5.46, "mean": 13.2}, "equal_relaxation_times": {"field along a": 3.42, "field along c": 0.061, "mean": 2.3}}}, "its_mean_for_equal_paths": {"sign": "All 5 methods with a value have it positive, though they share that assumption.", "range_across_methods_1e-10_m3_C": 10.5, "as_percent_of_their_mean_size": 81.0, "equal_times_give_the_opposite_sign_in": ["PBEsol"]}, "from_that_mean": {"r²SCAN": {"sign": "as of holes", "Hall_density_1e22_per_cm3": 0.508, "Hall_density_per_atom": 0.121, "Hall_mobility_for_each_nm_of_path_cm2_V_s": 2.27}, "LAK": {"sign": "as of holes", "Hall_density_1e22_per_cm3": 0.454, "Hall_density_per_atom": 0.108, "Hall_mobility_for_each_nm_of_path_cm2_V_s": 2.53}, "HSE06": {"sign": "as of holes", "Hall_density_1e22_per_cm3": 0.351, "Hall_density_per_atom": 0.0836, "Hall_mobility_for_each_nm_of_path_cm2_V_s": 3.04}, "r²SCAN with spin–orbit coupling": {"sign": "as of holes", "Hall_density_1e22_per_cm3": 0.475, "Hall_density_per_atom": 0.113, "Hall_mobility_for_each_nm_of_path_cm2_V_s": 2.3}}, "by_band_in_r²SCAN_for_equal_paths": {"about": "The bands near the Fermi level, upwards in energy, but for those with next to no part. Two that a screw axis sticks together on a face of the zone count as one.", "bands": [{"percent_of_the_conductivity": 0.0, "part_of_the_mean_Hall_coefficient_1e-10_m3_C": 0.106}, {"percent_of_the_conductivity": 0.3, "part_of_the_mean_Hall_coefficient_1e-10_m3_C": 0.718}, {"percent_of_the_conductivity": 57.5, "part_of_the_mean_Hall_coefficient_1e-10_m3_C": 29.3}, {"percent_of_the_conductivity": 37.1, "part_of_the_mean_Hall_coefficient_1e-10_m3_C": -13.9}, {"percent_of_the_conductivity": 5.1, "part_of_the_mean_Hall_coefficient_1e-10_m3_C": -3.94}]}, "magnetoresistance": {"about": "The rise of the resistivity in a field, in % and to no finer than 0.001, for equal paths. It depends only on the field times the path. A mean is over fields and currents along x, y and z. These values have no lab check.", "transverse_mean": {"r²SCAN": {"100 T nm": 3.4, "1000 T nm": 93.0}, "PBEsol": {"100 T nm": 3.1, "1000 T nm": 88.0}, "LAK": {"100 T nm": 3.6, "1000 T nm": 92.0}, "HSE06": {"100 T nm": 3.4, "1000 T nm": 92.0}, "r²SCAN with spin–orbit coupling": {"100 T nm": 2.8, "1000 T nm": 91.0}}, "longitudinal_mean": {"r²SCAN": {"100 T nm": 0.66, "1000 T nm": 9.5}, "PBEsol": {"100 T nm": 0.74, "1000 T nm": 10.0}, "LAK": {"100 T nm": 0.74, "1000 T nm": 11.0}, "HSE06": {"100 T nm": 0.6, "1000 T nm": 8.6}, "r²SCAN with spin–orbit coupling": {"100 T nm": 0.46, "1000 T nm": 9.6}}, "in_r²SCAN_at_100_T_nm": {"field along x": {"current along x": 0.76, "current along y": 3.1, "current along z": 1.6}, "field along y": {"current along x": 3.1, "current along y": 0.76, "current along z": 1.6}, "field along z": {"current along x": 5.6, "current along y": 5.6, "current along z": 0.47}}}, "Fermi_surface": {"r²SCAN": {"rho_lambda_1e-16_ohm_m2": {"along a": 51.9, "along c": 59.7, "mean": 54.2}, "mean_speed_1e5_m_s": 5.22, "ballistic_conductance_1e15_S_m2": {"(001)": 0.123, "(100)": 0.142, "(110)": 0.139, "(101)": 0.142, "(111)": 0.14}}, "PBEsol": {"rho_lambda_1e-16_ohm_m2": {"along a": 36.3, "along c": 42.9, "mean": 38.3}, "mean_speed_1e5_m_s": 5.66, "ballistic_conductance_1e15_S_m2": {"(001)": 0.168, "(100)": 0.199, "(110)": 0.199, "(101)": 0.2, "(111)": 0.201}}, "LAK": {"rho_lambda_1e-16_ohm_m2": {"along a": 52.0, "along c": 59.9, "mean": 54.4}, "mean_speed_1e5_m_s": 5.15, "ballistic_conductance_1e15_S_m2": {"(001)": 0.123, "(100)": 0.143, "(110)": 0.137, "(101)": 0.143, "(111)": 0.138}}, "HSE06": {"rho_lambda_1e-16_ohm_m2": {"along a": 55.6, "along c": 64.9, "mean": 58.4}, "mean_speed_1e5_m_s": 5.57, "ballistic_conductance_1e15_S_m2": {"(001)": 0.114, "(100)": 0.132, "(110)": 0.129, "(101)": 0.132, "(111)": 0.13}}, "r²SCAN with spin–orbit coupling": {"rho_lambda_1e-16_ohm_m2": {"along a": 56.2, "along c": 58.8, "mean": 57.1}, "mean_speed_1e5_m_s": 5.08, "ballistic_conductance_1e15_S_m2": {"(001)": 0.123, "(100)": 0.134, "(110)": 0.129, "(101)": 0.134, "(111)": 0.13}}}, "at_0_K": {"Hall_coefficient_1e-10_m3_C": {"r²SCAN": {"equal_mean_free_paths": {"field along a": 25.8, "field along c": 5.04, "mean": 18.9}, "equal_relaxation_times": {"field along a": 5.92, "field along c": 2.35, "mean": 4.74}}, "LAK": {"equal_mean_free_paths": {"field along a": 21.2, "field along c": 2.95, "mean": 15.1}, "equal_relaxation_times": {"field along a": 6.07, "field along c": 9.08, "mean": 7.08}}, "HSE06": {"equal_mean_free_paths": {"field along a": 30.8, "field along c": 3.02, "mean": 21.6}, "equal_relaxation_times": {"field along a": 12.8, "field along c": 1.54, "mean": 9.03}}, "r²SCAN with spin–orbit coupling": {"equal_mean_free_paths": {"field along a": 24.5, "field along c": 2.78, "mean": 17.2}, "equal_relaxation_times": {"field along a": 4.7, "field along c": 5.43, "mean": 4.95}}}, "largest_change_of_a_component_with_finer_meshes_and_sheets_in_r²SCAN": {"equal_mean_free_paths": {"1e-10_m3_C": 0.031, "percent_of_the_largest_component": 0.1}, "equal_relaxation_times": {"1e-10_m3_C": 0.017, "percent_of_the_largest_component": 0.3}}}, "copper_calculated_likewise": {"Hall_coefficient_at_295_K_1e-10_m3_C": {"with_the_phonons'_scattering": {"r²SCAN": -0.399, "PBEsol": -0.389, "RPBE": -0.477}, "equal_mean_free_paths": {"r²SCAN": -0.357, "PBEsol": -0.358, "LAK": -0.35, "HSE06": -0.375}, "equal_relaxation_times": {"r²SCAN": -0.452, "PBEsol": -0.453, "LAK": -0.444, "HSE06": -0.472}}, "transverse_magnetoresistance_at_100_T_nm_percent": {"r²SCAN": 0.027, "PBEsol": 0.027, "LAK": 0.027, "HSE06": 0.028}}, "structure_in_r²SCAN": {"conventional_cell": {"lengths_A": [4.1523, 4.1523, 13.798], "angles_deg": [90.0, 90.0, 90.0]}, "primitive_vectors_A": [[-2.0761, 2.0761, 6.899], [2.0761, -2.0761, 6.899], [2.0761, 2.0761, -6.899]], "fractional_sites": [["Ba", 0.0, 0.0, 0.0], ["Al", 0.75, 0.25, 0.5], ["Al", 0.25, 0.75, 0.5], ["Ge", 0.3616, 0.3616, 0.0], ["Ge", 0.6384, 0.6384, 0.0]]}, "run_times": ["r²SCAN relaxation of the crystal, with a search for lower electronic states, in our DFT code (5 atoms): 737 s on 32 vCPUs (AMD EPYC 9755).", "r²SCAN Fermi sheets at 295 K, with their orbits in a magnetic field, in our DFT code (5 atoms): 333 s on 16 vCPUs (Intel Xeon).", "r²SCAN Fermi sheets at 0 K, with their orbits in a magnetic field, in our DFT code, 2 runs (5 atoms): 47 to 102 s each on 16 vCPUs (Intel Xeon).", "PBEsol Fermi sheets at 295 K, with their orbits in a magnetic field, in our DFT code, in which at least one calculation stopped for want of memory: 42 s on 16 vCPUs (AMD EPYC).", "PBEsol Fermi sheets at 295 K, with their orbits in a magnetic field, in our DFT code (5 atoms): 54 s on 16 vCPUs (Intel Xeon).", "LAK Fermi sheets at 295 K, with their orbits in a magnetic field, in our DFT code (5 atoms): 185 s on 16 vCPUs (Intel Xeon).", "LAK Fermi sheets at 0 K, with their orbits in a magnetic field, in our DFT code (5 atoms): 32 s on 16 vCPUs (Intel Xeon).", "HSE06 Fermi sheets at 295 K, with their orbits in a magnetic field, in our DFT code (5 atoms): 125 s on 16 vCPUs (AMD EPYC).", "HSE06 Fermi sheets at 0 K, with their orbits in a magnetic field, in our DFT code (5 atoms): 71 s on 16 vCPUs (Intel Xeon).", "r²SCAN with spin–orbit coupling Fermi sheets at 295 K, with their orbits in a magnetic field, in our DFT code (5 atoms): 100 s on 16 vCPUs (AMD EPYC).", "r²SCAN with spin–orbit coupling Fermi sheets at 0 K, with their orbits in a magnetic field, in our DFT code (5 atoms): 72 s on 16 vCPUs (Intel Xeon).", "PBEsol Fermi sheets at 295 K, for the sum over their triangles, in our DFT code (5 atoms): 70 s on 16 vCPUs (Intel Xeon)."]}